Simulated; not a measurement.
{"formula": "V6AlGe", "space_group": "Pm-3", "property": "optical response and colour of a metal", "method": {"name": "r²SCAN", "program": "dft", "known_error": "In our tests on 21 metals, its reflectance near 633 nm missed the measured one by 4 percentage points in the median, but by 19 to 28 in copper, TiN and AuAl₂, and in an earlier test by 38 in VN."}, "notes": ["The spectrum is that of independent particles, without local fields or spin–orbit coupling. The free electrons' damping isn't calculated, but taken as 0.1 eV. The transitions between bands are smeared by 0.1 eV, and their lifetimes, which would smooth peaks and dips, are left out.", "A reflectance is a flat surface's at normal incidence, and the colour is that of its mirror reflection in daylight. They and ε are means over polarisations. The film is free-standing and has that mean ε, and the sunlight is AM1.5G. The sphere is far smaller than the wavelength, and a value for a range is a mean over photon energy.", "These are the figures of the magnetic order that is given, and can change much with that order. The plasma energy and colour can be far off if the moments are false.", "The lowest plasmon is taken as the first energy at which ε₁ rises through zero with an ε₂ under 2, or under 5 if that zero is sharp. The strongest peak of energy loss can lie far higher. Over 8 eV ε₁ often grazes zero, so the plasmon can be many eV wide, and another zero could have counted. Its energy hasn't been tested against measurement."], "caution": "The crystal's structure or ground state is in some doubt; see the notes after the results.", "structure": {"cell": {"a": 4.759}, "sites": [["V", "6f", 0.2499, 0, 0.5], ["Al", "1a", 0, 0, 0], ["Ge", "1b", 0.5, 0.5, 0.5]], "relaxed_in": "r²SCAN", "starting_structure": "a calculated one from the Materials Project"}, "values": {"unscreened_plasma_energy_of_free_electrons_eV": 3.4, "lowest_plasmon_eV": 19.65, "interband_onset_eV": null, "reflectance_percent": {"450 nm": 58, "550 nm": 60, "633 nm": 62, "650 nm": 62}, "permittivity_at_633_nm": {"ε1": -1.4, "ε2": 32}, "interband_ε2": {"0.5 eV": 84, "0.75 eV": 43, "1 eV": 40, "1.25 eV": 38, "1.5 eV": 35, "2 eV": 31, "3 eV": 20, "5 eV": 9.9}, "plasmonic_quality_−ε1/ε2_at_633_nm": 0.04, "colour_CIELAB": {"L*": 82, "a*": 1, "b*": 2, "C*": 2}, "sunlight_absorbed_by_an_opaque_piece_percent": 37, "daylight_through_a_10_nm_film_percent": 15, "absorption_of_a_small_sphere_in_water_um2_per_um3": {"400 to 700 nm": 11, "700 to 1350 nm": 3.7}, "mean_interband_ε2_from_800_to_2500_nm": 44}, "ground_state": {"method": "r²SCAN", "program": "dft", "energy_above_hull_meV_per_atom": 53, "magnetic_order": "ferromagnetic", "kind_of_order_is_decided_in_this_method": false}, "notes_on_the_results": {"notes": ["The mean ε₁ first rises through zero at 0.90 eV, but with an ε₂ of 42 that is too damped to count as a plasmon. The lowest zero that is sharp, or has little loss, is the plasmon at 19.65 eV.", "The mean ε₂ of the transitions between bands is already over 1 at 0.3 eV, the lowest energy that is looked at, so no onset is given. A clear window, in which it stays under 1 just above the plasmon, is looked for only where the plasmon lies under 5 eV.", "The absorption of a small sphere of it in water has no strong, clear peak between 0.5 and 5 eV, but rises to 54 μm² per μm³ by 5 eV. The sphere's plasmon needs ε₁ near −3.5 and a small ε₂.", "The remaining notes are on the crystal's structure and ground state.", "The magnetic order is undecided, since the lowest states are too close to rank with confidence. DFT often gives a metal weak moments that the real one lacks, so this one's may not be real."]}, "run_times": {"this_property": ["r²SCAN single point with independent-particle optics (8 atoms, 864 k-points, 116 bands, k·p interpolation between the k-points, spin-polarised): 90 s on 4 vCPUs (AMD EPYC)."]}}